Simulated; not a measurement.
{"material": "5 layers of MoS₂, stacked as AbA CaC BcB CaC AbA", "series": ["5 layers of MoS₂: the stacking changes"], "method": "Plane-wave PAW DFT in VASP, with static nuclei and a dipole correction, for a free-standing stack. It's relaxed in r²SCAN+rVV10 at 380 eV and 12×12 k-points, and again in each of rev-vdW-DF2, optB86b-vdW and LDA, on that method's own lattice. The lattice is the lone layer's. HSE06-D3(BJ) gives single points on the r²SCAN+rVV10 structures, at 350 eV and 6×6 k-points. Levels are generalised Kohn–Sham ones, on the mesh and the lines of symmetry, or for HSE06 on its mesh and at the main method's edges and valleys. Spin–orbit coupling is left out unless it's named, and starts with spin were tried in r²SCAN+rVV10. Each layer's type of structure is assumed, and it may never have been made in that form. The stacking is chosen, and keeps its threefold symmetry. It needn't be the lowest. The FFT grids are set by hand, so that compared runs share them, and VASP warns wherever one is under its accurate size.", "definitions": "A stacking's letters are its planes' sites from the bottom, with capitals for the anions and a space between layers. Two layers are parallel if the sites run the same way from the first plane of each to its second. The binding energy is against the layers alone on the same lattice, per area of one interface, and a spacing is between the facing planes of atoms. The potential's step is the electrostatic potential in the vacuum above less that below, and so is positive where the dipole points up. An electron's vacuum level is that much higher below than above. The polarisation is the dipole per area, which is ε₀ times the step. The moved electrons are those that cross the middle of a gap as the layers are put together.", "known_errors": ["Against measurements, r²SCAN+rVV10's mean absolute error, as a share of their mean, is 16% for the steps of BN's and four dichalcogenides' parallel stacks of 2 to 6 layers (chiefly Wang et al., arXiv:2108.07659, and Cao et al., arXiv:2407.20303; 14 values, mostly too low; 18% in changes between like cases, with 13 of 16 the right way; mark met); 0.3% for hexagonal layers' lattice constants, against their bulk crystals' (11 values, mostly too high; 2.2% in changes between like cases, with 53 of 53 the right way; mark met); 1.6% for the distances between layers' middles, against their bulk crystals' (13 values, mostly too high; 3.4% in changes between like cases, with 67 of 67 the right way; mark met). The marks are our own, and were set beforehand.", "r²SCAN+rVV10's steps are 10% off measured ones in bilayers and 20% in thicker stacks, for BN and dichalcogenides. It puts MoS₂'s above those of WS₂, MoSe₂ and WSe₂, where the one study of all four puts it lowest.", "The LDA has no long-range dispersion. Its binding energies in an early sample of bilayers differ from r²SCAN+rVV10's by 34% (144 cases, mostly below, and 50% at worst).", "Band edges and gaps weren't checked against measurements. These methods' gaps, HSE06's included, are usually under a free layer's quasiparticle gap."], "layers": [{"layer": "MoS₂", "structure": "trigonal prismatic (H)", "r²SCAN+rVV10": {"own_lattice_constant_A": 3.171, "strain_percent": 0.0, "size_of_its_own_step_V": 0.0}}], "each_layer_against_the_one_below": ["parallel", "parallel", "parallel", "parallel"], "lattice_constant_A": {"r²SCAN+rVV10": 3.171, "rev-vdW-DF2": 3.163, "optB86b-vdW": 3.161, "LDA": 3.12}, "binding_energy_meV_per_A2": {"r²SCAN+rVV10": 22.13, "LDA": 12.59}, "spacings_from_the_bottom_A": {"r²SCAN+rVV10": [3.102, 3.094, 3.094, 3.102], "rev-vdW-DF2": [3.019, 3.018, 3.018, 3.019], "optB86b-vdW": [3.035, 3.035, 3.035, 3.035], "LDA": [2.89, 2.9, 2.9, 2.89]}, "potential's_step_mV": {"r²SCAN+rVV10": 0.0, "rev-vdW-DF2": 0.0, "optB86b-vdW": 0.0, "LDA": 0.0, "HSE06-D3(BJ)": 0.0}, "methods_agree_on_its_sign": "too small to tell", "polarisation_pC_per_m": {"r²SCAN+rVV10": 0.0, "rev-vdW-DF2": 0.0, "optB86b-vdW": 0.0, "LDA": 0.0, "HSE06-D3(BJ)": 0.0}, "rise_of_the_mean_potential_at_the_atoms_from_each_layer_to_the_next_mV": {"r²SCAN+rVV10": [62.5, 55.7, -55.7, -62.5], "rev-vdW-DF2": [71.2, 62.0, -62.0, -71.2], "rev-vdW-DF2 with spin–orbit coupling": [71.2, 61.9, -61.9, -71.2], "optB86b-vdW": [66.8, 58.5, -58.5, -66.8], "LDA": [96.4, 80.8, -80.8, -96.4], "HSE06": [56.9, 51.0, -51.0, -56.9]}, "electrons_moved_up_across_each_gap_1e12_per_cm2": {"r²SCAN+rVV10": [-1.78, -1.79, 1.79, 1.78]}, "gap_eV": {"r²SCAN+rVV10": 1.082, "rev-vdW-DF2": 0.946, "rev-vdW-DF2 with spin–orbit coupling": 0.916, "optB86b-vdW": 0.976, "LDA": 0.805, "HSE06": 1.493}, "valence_and_conduction_edges_against_the_vacuum_above_eV": {"r²SCAN+rVV10": [-5.581, -4.499], "rev-vdW-DF2": [-5.599, -4.653], "rev-vdW-DF2 with spin–orbit coupling": [-5.596, -4.68], "optB86b-vdW": [-5.567, -4.59], "LDA": [-5.51, -4.704], "HSE06": [-5.813, -4.32]}, "their_places": {"r²SCAN+rVV10": ["Γ, with 8%, 27%, 31%, 27% and 8% on the layers from the bottom", "K, with 0%, 0%, 100%, 0% and 0% on the layers from the bottom"], "rev-vdW-DF2 with spin–orbit coupling": ["Γ, with 8%, 27%, 30%, 27% and 8% on the layers from the bottom", "0.56 of the way from Γ to K, with 5%, 23%, 44%, 23% and 5% on the layers from the bottom"], "HSE06": ["Γ, with 8%, 26%, 32%, 26% and 8% on the layers from the bottom", "K, with 0%, 0%, 100%, 0% and 0% on the layers from the bottom"]}, "r²SCAN+rVV10_structure": {"cell_A": [[2.7463, -1.5856, 0.0], [2.7463, 1.5856, 0.0], [0.0, 0.0, 43.0]], "fractional_positions": {"S": "0.0000 0.0000 0.1747; 0.0000 0.0000 0.2472; 0.6667 0.6667 0.3193; 0.6667 0.6667 0.3918; 0.3333 0.3333 0.4638; 0.3333 0.3333 0.5362; 0.6667 0.6667 0.6082; 0.6667 0.6667 0.6807; 0.0000 0.0000 0.7528; 0.0000 0.0000 0.8253", "Mo": "0.3333 0.3333 0.2109; 0.0000 0.0000 0.3556; 0.6667 0.6667 0.5000; 0.0000 0.0000 0.6444; 0.3333 0.3333 0.7891"}}, "run_times": ["r²SCAN+rVV10 relaxation in VASP, 3 runs (3 atoms): 91 to 119 s each on 8 vCPUs (AMD EPYC).", "r²SCAN+rVV10 relaxation in VASP (15 atoms): 851 s on 16 vCPUs (AMD EPYC).", "r²SCAN+rVV10 single point and bands in VASP (15 atoms): 266 s on 32 vCPUs (AMD EPYC).", "rev-vdW-DF2 relaxation in VASP, 3 runs (3 to 15 atoms): 71 to 496 s each on 8 vCPUs (AMD EPYC, Intel Xeon).", "rev-vdW-DF2 single point and bands in VASP (15 atoms): 246 s on 16 vCPUs (AMD EPYC).", "rev-vdW-DF2 single point and bands with spin–orbit coupling in VASP (15 atoms): 956 s on 32 vCPUs (Intel Xeon).", "optB86b-vdW relaxation in VASP, 3 runs (3 to 15 atoms): 59 to 449 s each on 8 vCPUs (AMD EPYC, Intel Xeon).", "optB86b-vdW single point and bands in VASP (15 atoms): 235 s on 16 vCPUs (AMD EPYC).", "LDA relaxation in VASP, 3 runs (3 to 15 atoms): 29 to 463 s each on 8 vCPUs (AMD EPYC, Intel Xeon).", "LDA single point and bands in VASP (15 atoms): 180 s on 16 vCPUs (AMD EPYC).", "r²SCAN+rVV10 single points with spin in VASP (15 atoms): 1,301 s on 16 vCPUs (Intel Xeon).", "r²SCAN+rVV10 single points of the layers, together and alone, in VASP (15 atoms): 398 s on 16 vCPUs (AMD EPYC).", "HSE06-D3(BJ) single point in VASP (15 atoms): 1,779 s on 32 vCPUs (AMD EPYC)."]}